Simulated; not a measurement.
{"title": "Selective deposition: MoCl₅ [molybdenum pentachloride] on a layer of the inhibitor SiMe₃(NMe₂) [(dimethylamino)trimethylsilane] on Cu₂O(100) with 5.6 bridging OH per nm² (a model of copper's native oxide)", "layer": {"each_molecule_binds_by": "SiMe₃(NMe₂) + H* → SiC₃H₉* + C₂H₇N", "molecules_in_the_full_cell": 4, "molecules_per_nm2": 2.8, "note": "The layer is taken as given here, whether or not it would form and last at a process's temperature."}, "notation": "A star marks what is bound to the surface, and an inhibitor's group is written as its formula in square brackets.", "series": [{"series": "Selective deposition: MoCl₅ [molybdenum pentachloride] on a layer of SiMe₃(NMe₂) [(dimethylamino)trimethylsilane] on each surface", "what_changes": "the surface"}, {"series": "Selective deposition: each precursor on a layer of SiMe₃(NMe₂) [(dimethylamino)trimethylsilane] on Cu₂O(100) with 5.6 bridging OH per nm² (a model of copper's native oxide)", "what_changes": "the precursor"}, {"series": "Selective deposition: MoCl₅ [molybdenum pentachloride] on a layer of each inhibitor on Cu₂O(100) with 5.6 bridging OH per nm² (a model of copper's native oxide)", "what_changes": "the inhibitor"}], "method": {"slab": "The slab was cut from the bulk crystal, with 4 planes of Cu, and an H on each outer O of both sides, so that every Cu is Cu(I) with two bonds. The whole slab was relaxed, and its lower half then held. Three anneals of 1.5 ps from 550 K in r²SCAN+rVV10 found no lower form. Learned potentials proposed the layer's packing. For this record DFT relaxed all but the 56 held atoms of the slab's 168 (Cu₆₄Si₄C₁₂H₄₈O₄₀), in a periodic cell of 11.96 by 11.96 Å at 90° (1.43 nm²) that is 30 Å high. Those atoms and that height are the full layer's.", "dft": "Plane-wave PAW DFT, with a cutoff of 540 eV (around which the plane waves fade out), the Γ point alone, Gaussian smearing of 0.01 eV and a dipole correction. Each gas is one molecule in a box, at the same cutoff. Structures were converged on r²SCAN+rVV10's own forces, to 0.05 eV/Å, or at worst 0.1, unless a doubt says otherwise, by our optimiser, in which a learned potential only chooses the next point. Each energy is then a single point with a search for lower electronic states, magnetic ones included. The values in HSE06-D3(BJ), optB88-vdW and rev-vdW-DF2 are such single points on r²SCAN+rVV10's structures, and not those methods' own minima or saddles.", "search": "The structures were proposed by the potential PET-MAD (PET-MAD-S 1.6, learned from r²SCAN without spin), with D3(BJ) added. For binding, the whole precursor was dropped on the layer from up to 32 starts, and the lowest were briefly annealed with the layer. A reaction's own start counts as bound too, unless the potential's way in to it has a hump that would hinder it. A lower start behind such a hump is noted, or listed as a reaction if it binds by over 1.8 eV. Each search's energies count from the lowest, in DFT, of a few forms of the layer alone, among them any lower one that it had itself made. These reactions were searched, unless a note says otherwise: the sort that is fastest on the clean face and up to two others, at the roomiest places that the layer leaves, and the likeliest of a few sorts of attack on the inhibitor. For each, the precursor was lowered into the layer from up to 32 starts, held with its bonds half made, and annealed. The lowest structures were climbed to saddles, or scanned along those bonds. Where the top was low, the precursor was also drawn back out by stages, to look for a higher point on its way in. DFT then converged the best path's top and its products, but didn't follow the path between them. A saddle has a negative curvature in DFT along the reacting bonds, and may have soft unstable motions besides. Where none was reached, the top is a structure that springs held, without the springs' energy, which can lie above or below the true saddle. Where the way in has a top too, the values are for the one whose free energy at 500 K is estimated to be higher, and each rate takes whichever is higher by its own method and temperature. One search or more was repeated with springs that keep the face's reacting atoms or the attacked inhibitor in place, as its first path had strayed. That can also bar a real path, such as one that pulls an atom out of the face. A second learned potential also annealed some of the best structures, and its structure is used where DFT found that clearly lower. A lower pose or path, or another reaction altogether, may exist.", "warnings": "The optimiser's points go through the program's interface for dynamics, which can warn of a trajectory's energy whenever the search jumps to an unrelated structure. A real change of electronic state at a given structure shows against its single point, and is then listed as a doubt.", "states": "All of these are r²SCAN+rVV10's, unless a key names another method. An atom's number is its place in the cell, and a bonded neighbour is any atom within about 1.3 times the sum of the covalent radii, which at a saddle can be a mere contact. Energies count from the surface before the step, with any arriving gas far away. Atoms' moments are Hirshfeld's. A slab's gap and edges are those of the whole thin slab at its k-points, surface states and underside included, so they aren't the material's own. The dipole is the whole cell's, and is positive where its positive end is on top. The room above a site is the mean distance to the inhibitors' nearest heavy atom from points 1.5, 3 and 4.5 Å above it, each counted up to 6 Å. Positions are those of the precursor and the atoms that hold it, with the vacuum along +z.", "rates": "Rates are by transition-state theory, from each named method's energies on r²SCAN+rVV10's structures, with a value for each temperature. The spread is the range of the methods' logarithms. rev-vdW-DF2 and optB88-vdW are close kin, so their agreement shows little. Gases are ideal, with their translation, rigid rotation, symmetry number and spin. Vibrations from the clean face are r²SCAN+rVV10's harmonic ones for the same sort of state without the inhibitor, so they leave out any entropy that crowding takes. Estimated vibrations come from a rule of ours, which turns a gas's rigid motions into soft vibrations and is fitted to calculated ones, so their prefactors are only typical ones. On 919 calculated states, most of them outside that fit, it misses the free energy's thermal part by 12% on average (about 13-fold in a rate at 280 °C), and by far more with bulky ligands, so it's shifted to match a like calculated state where there is one. Every site is taken to cover 0.2 nm², to match the calculated one, to ignore its neighbours and to trap each molecule that strikes it while it's empty. Desorption follows from that by detailed balance. “At once” marks a constant over kT/h, about 10¹³ s⁻¹, where this theory fails and no spread is given. A reaction's rate is how fast an unreacted site is converted for good, if that were its only reaction. A product can fall back until its by-product leaves, or until a further step uses it up, which is assumed to take a second. Only the time that a site spends unreacted is counted, so a rate can exceed that step's. The rate includes the wait for a molecule, so it can't exceed the collisions, and methods that all reach that limit may still differ on the barrier. Tunnelling, other conformers and a weakly bound molecule's free gliding are left out, so the spread isn't the whole error. These are single steps on an ideal face, and not rates of growth."}, "known_errors": ["This method's transition states missed our check against measurements: r²SCAN+rVV10 put 18 of 19, mostly of small molecules on silicon and metals, lower against the gas than experiments do, and was off by 0.38 eV on average (76% of their mean size, or 3.7 decades in a rate at 250 °C), and rev-vdW-DF2 by 0.30 eV (59%). A second check judged r²SCAN+rVV10's mean errors by pass marks that we fixed beforehand. Its measurements are mostly of small molecules, and its desorptions mostly of weakly bound ones, near 200 K. The 55 free-energy barriers to desorption from metals were 22% off, mostly too high, which passes, but is no better than guessing one value for all (rev-vdW-DF2 was 30% off, mostly too low, and misses). Without Au and Ag r²SCAN+rVV10's error is 32%, which would miss. The 31 on bare oxides and graphite were 18% off, which passes (rev-vdW-DF2 was 29% off, and misses). The 20 prefactors of desorption were 1.5 decades off, mostly too high, which only just passes, but is no better than guessing one value for all. The 16 free-energy barriers to a first reaction on metals were 26% off, mostly too low, which misses (rev-vdW-DF2 was 26% off, mostly too low, and misses). The 14 free-energy barriers to a layer's decomposition on metals were 51% off, mostly too high, which misses, and is no better than guessing one value for all (rev-vdW-DF2 was 50% off, and misses). The worst was four times too high, in a perfect layer that left its fragments no free site, and 3 more layers gave no value. The 10 chances that a precursor reacts at a collision were 4.2 decades off, too high in 8, which misses, and is no better than guessing one value for all (rev-vdW-DF2 was 4.0 decades off, too high in 8, and misses). About half of those references are our estimates from the dose that saturates a face, whereas the calculation is for its best site. The 12 chances that H₂ or CH₄ reacts at a collision with a metal were 1.6 decades off, too high in 12, which passes (rev-vdW-DF2 was 1.0 decades off, too high in 10, and passes). The 43 full layers' densities were 27% off, which misses. On metals the outcome was right for 42 of 43 molecules that react on heating, and 18 of 27 that leave whole, which misses. Another 5 of its slowest cases hadn't ended. No rate was checked for a precursor of Mo, Ru or Hf, on a native oxide, or for any precursor on a layer.", "The layer is one packing in a small periodic cell, on an ideal slab, and a missing molecule repeats in every cell. A real layer has a range of gaps, and boundaries and dirt, and can spread aside to make room. A co-reactant can also change it, as by hydrolysing a silane's remaining ligands. So these numbers don't say whether a real film grows. No barrier in a layer has been checked against a measurement.", "Forty cases on layers were searched again, from another seed and with twice the effort. In r²SCAN+rVV10, 76 bound states moved by 0.06 eV on average (5% of the binding), and three were lower by 0.2 to 0.9 eV. 126 reactions' tops moved by 0.15 eV (13% of their mean distance from the gas's level): 12 were lower by 0.2 to 1.3 eV, and 14 higher by 0.2 to 1.0. So the fastest rate at 250 °C moved over a hundredfold on 17 of 75 faces. Both searches share their potentials and their rules for sites, and can miss the same path.", "Outside the rates, energies are electronic ones, extrapolated to no smearing, with no zero-point, thermal or entropy terms and no spin–orbit coupling. They hold for this slab and coverage, and the slab's size wasn't varied for this case.", "These are calculated steps on ideal slabs, and no forecast of whether or where a film grows, even where the methods agree. A rule that we built on such steps called 22 of 50 published cases of selective deposition rightly (44%), where always saying “no selectivity” gets 25."], "doubts": ["A real native oxide is disordered, can have Cu(II) at its top, and has the metal beneath it. This slab has none of those, and no Cu that lacks a bond."], "on_the_full_layer": {"doubts": ["Some of these results are doubtful; see the notes after them."], "the_layer_alone": {"room_above_the_roomiest_site_Å": 2.7, "gap_eV": {"r²SCAN+rVV10": 1.16, "HSE06-D3(BJ)": 2.4}, "band_edges_from_the_vacuum_eV": {"r²SCAN+rVV10": {"highest_filled": -3.82, "lowest_empty": -2.66}, "HSE06-D3(BJ)": {"highest_filled": -4.59, "lowest_empty": -2.18}}, "dipole_e_Å": 0.27}, "binding": {"doubts": ["Some of these results are doubtful; see the notes after them."], "value": {"quantity": "adsorption energy of the whole precursor, which is negative where it binds", "eV": {"r²SCAN+rVV10": -1.01, "HSE06-D3(BJ)": -0.79, "optB88-vdW": -0.99, "rev-vdW-DF2": -0.78}, "agreement": "The slab's 4 methods with dispersion agree on the sign, and span 0.23 eV, or 23% of r²SCAN+rVV10's value."}, "held_by": "the charge that it has traded with the surface, with no bond or hydrogen bond, going by distances", "shortest_distances_Å": {"its Cl to an inhibitor's H": 2.79}, "height_of_its_Mo_above_the_undisturbed_layer's_highest_heavy_atom_Å": 3.2, "bader_charge_of_the_bound_molecule_e": -0.56, "notes": ["HSE06-D3(BJ)'s values are less sure, since the program warned of the bound precursor (gap may close, unstable filling)."], "notes_on_the_results": {"doubts": ["The bound precursor is partly or wholly an ion, with no bond to the face or the layer. Such ions repel, so this binding holds only for about one to a cell, and doesn't show that they would fill the sites.", "r²SCAN+rVV10 gives the bound precursor a fractional moment (2.22), as when it spreads a charge too widely."]}}, "reactions": [{"sort": "exchange of its Cl with the face's O–H", "equation": "O–H* + MoCl₅ → O–MoCl₄* + HCl"}, {"sort": "an attack across the Si–O bond that anchors the inhibitor", "equation": "O–[C₃H₉Si]* + MoCl₅ → O–MoCl₄* + [C₃H₉Si]Cl"}], "not_searched": ["The clean face's reaction MoCl₅ → MoCl₄* + Cl* wasn't searched here."], "rates": {"celsius": [250, 400, 550], "gas_pressure_Pa": 10, "log10_collisions_with_a_site_per_second": [4.1, 4.1, 4.0], "the_whole_molecule": {"vibrations": "estimated", "entropy_of_adsorption_J_per_mol_K_at_400_C_and_1_bar": -163, "desorption": {"log10_prefactor_per_second_at_400_C": 16.4, "arrhenius_activation_energy_eV_at_400_C": {"r²SCAN+rVV10": 0.86, "rev-vdW-DF2": 0.63, "optB88-vdW": 0.84, "HSE06-D3(BJ)": 0.64}, "log10_rate_constant_per_second": {"r²SCAN+rVV10": [8.0, 9.9, 11.1], "rev-vdW-DF2": [10.3, 11.7, 12.5], "optB88-vdW": [8.2, 10.1, 11.2], "HSE06-D3(BJ)": [10.1, 11.6, 12.4], "spread": [2.3, 1.8, 1.4]}}, "log10_share_of_sites_taken_if_it_did_not_react": {"r²SCAN+rVV10": [-3.9, -5.8, -7.0], "rev-vdW-DF2": [-6.1, -7.6, -8.5], "optB88-vdW": [-4.1, -6.0, -7.2], "HSE06-D3(BJ)": [-6.0, -7.5, -8.4], "spread": [2.2, 1.8, 1.5]}}, "reactions": [{"equation": "O–H* + MoCl₅ → O–MoCl₄* + HCl"}, {"equation": "O–[C₃H₉Si]* + MoCl₅ → O–MoCl₄* + [C₃H₉Si]Cl, where the inhibitor's group is in square brackets", "vibrations": "estimated", "over_its_transition_state_from_the_bound_molecule": {"log10_prefactor_per_second_at_400_C": 13.0, "log10_rate_constant_per_second": {"r²SCAN+rVV10": [-8.5, -3.7, -0.7], "rev-vdW-DF2": [-15.5, -9.2, -5.1], "optB88-vdW": [-16.0, -9.6, -5.5], "HSE06-D3(BJ)": [-12.6, -6.9, -3.3], "spread": [7.5, 5.9, 4.8]}}, "log10_rate_per_site_per_second_if_it_were_the_only_reaction": {"r²SCAN+rVV10": [-12.4, -9.6, -7.7], "rev-vdW-DF2": [-21.6, -16.7, -13.6], "optB88-vdW": [-20.1, -15.6, -12.6], "HSE06-D3(BJ)": [-18.6, -14.4, -11.7], "spread": [9.2, 7.1, 5.9]}}]}, "notes_on_the_results": {"doubts": ["D3's coefficients for Mo switch near these structures, by a step of about 0.08 eV for each such atom, so HSE06-D3(BJ)'s values are less sure."]}}, "on_the_layer_with_one_molecule_missing": {"the_layer_alone": {"room_above_the_roomiest_site_Å": 4.7, "gap_eV": {"r²SCAN+rVV10": 1.16, "HSE06-D3(BJ)": 2.4}, "band_edges_from_the_vacuum_eV": {"r²SCAN+rVV10": {"highest_filled": -3.95, "lowest_empty": -2.79}, "HSE06-D3(BJ)": {"highest_filled": -4.72, "lowest_empty": -2.32}}, "dipole_e_Å": 0.18}, "binding": {"value": {"quantity": "adsorption energy of the whole precursor, which is negative where it binds", "eV": {"r²SCAN+rVV10": -2.44, "HSE06-D3(BJ)": -2.16, "optB88-vdW": -1.82, "rev-vdW-DF2": -1.52}, "agreement": "The slab's 4 methods with dispersion agree on the sign, and span 0.92 eV, or 38% of r²SCAN+rVV10's value."}, "held_by": "bonding of its Mo to the face's O, bonding of its Cl to the face's Cu and hydrogen bonding of its Cl to the face's H", "shortest_distances_Å": {"its Cl to the face's Cu": 2.52, "its Mo to the face's O": 2.21}, "height_of_its_Mo_above_the_undisturbed_layer's_highest_heavy_atom_Å": -1.0, "bader_charge_of_the_bound_molecule_e": -1.0, "notes": ["HSE06-D3(BJ)'s values are less sure, since the program warned of the bound precursor (gap may close)."]}, "reactions": [{"sort": "exchange of its Cl with the face's O–H", "equation": "O–H* + MoCl₅ → O–MoCl₄* + HCl"}, {"sort": "an attack across the Si–O bond that anchors the inhibitor", "equation": "O–[C₃H₉Si]* + MoCl₅ → O–MoCl₄* + [C₃H₉Si]Cl"}], "not_searched": ["The clean face's reaction MoCl₅ → MoCl₄* + Cl* wasn't searched here."], "rates": {"celsius": [250, 400, 550], "gas_pressure_Pa": 10, "log10_collisions_with_a_site_per_second": [4.1, 4.1, 4.0], "the_whole_molecule": {"vibrations": "estimated", "entropy_of_adsorption_J_per_mol_K_at_400_C_and_1_bar": -167, "desorption": {"log10_prefactor_per_second_at_400_C": 16.6, "arrhenius_activation_energy_eV_at_400_C": {"r²SCAN+rVV10": 2.43, "rev-vdW-DF2": 1.51, "optB88-vdW": 1.81, "HSE06-D3(BJ)": 2.14}, "log10_rate_constant_per_second": {"r²SCAN+rVV10": [-6.8, -1.6, 1.7], "rev-vdW-DF2": [2.1, 5.3, 7.4], "optB88-vdW": [-0.8, 3.1, 5.5], "HSE06-D3(BJ)": [-4.1, 0.6, 3.5], "spread": [8.9, 6.9, 5.7]}}, "log10_share_of_sites_taken_if_it_did_not_react": {"r²SCAN+rVV10": [0.0, 0.0, 0.0], "rev-vdW-DF2": [0.0, -1.3, -3.3], "optB88-vdW": [0.0, 0.0, -1.5], "HSE06-D3(BJ)": [0.0, 0.0, -0.1], "spread": [0.0, 1.3, 3.3]}}, "reactions": [{"equation": "O–H* + MoCl₅ → O–MoCl₄* + HCl"}, {"equation": "O–[C₃H₉Si]* + MoCl₅ → O–MoCl₄* + [C₃H₉Si]Cl, where the inhibitor's group is in square brackets", "vibrations": "estimated", "over_its_transition_state_from_the_bound_molecule": {"log10_prefactor_per_second_at_400_C": 12.9, "log10_rate_constant_per_second": {"r²SCAN+rVV10": [-10.3, -5.2, -1.9], "rev-vdW-DF2": [-6.3, -2.0, 0.7], "optB88-vdW": [-7.2, -2.7, 0.1], "HSE06-D3(BJ)": [-10.3, -5.1, -1.8], "spread": [4.0, 3.2, 2.6]}}, "log10_rate_per_site_per_second_if_it_were_the_only_reaction": {"r²SCAN+rVV10": [-10.3, -5.2, -1.9], "rev-vdW-DF2": [-6.3, -3.3, -2.6], "optB88-vdW": [-7.2, -2.8, -1.4], "HSE06-D3(BJ)": [-10.3, -5.1, -1.9], "spread": [4.0, 2.4, 1.2]}}]}}, "run_times": ["annealing of the layer with the learned potential PET-MAD and D3(BJ), 2 runs (156 to 168 atoms): 447 to 782 s each on 16 vCPUs (AMD EPYC).", "search for the precursor's poses on the layer with the learned potential PET-MAD and D3(BJ), 2 runs (162 to 174 atoms): 632 to 769 s each on 16 vCPUs (AMD EPYC).", "search for the precursor's reaction in the layer with the learned potential PET-MAD and D3(BJ), 5 runs (162 to 174 atoms): 2,565 to 3,347 s each on 16 vCPUs (AMD EPYC, Intel Xeon).", "r²SCAN+rVV10 relaxation of a molecule in the DFT code, with the learned potential PET-MAD choosing the steps, 4 runs (2 to 14 atoms): 15 to 104 s each on 8 vCPUs (AMD EPYC, Intel Xeon).", "r²SCAN+rVV10 single point of a molecule in the DFT code, with a search for lower electronic states, 4 runs (2 to 14 atoms): 16 to 66 s each on 8 vCPUs (AMD EPYC, Intel Xeon).", "r²SCAN+rVV10 relaxation, with the learned potential PET-MAD choosing the steps, 20 runs (148 to 174 atoms): 32 to 1,925 s each on 16 vCPUs (AMD EPYC, Intel Xeon).", "anneals by molecular dynamics, and relaxations with a learned potential, and not DFT, 6 runs (162 to 174 atoms): 58 to 261 s each on one shared H100.", "r²SCAN+rVV10 single point, with a search for lower electronic states, 16 runs (148 to 174 atoms): 153 to 2,052 s each on 16 vCPUs (AMD EPYC, Intel Xeon).", "r²SCAN+rVV10 search for a saddle in the DFT code, with the learned potential PET-MAD choosing the steps, 7 runs (162 to 174 atoms): 400 to 6,523 s each on 16 vCPUs (AMD EPYC, Intel Xeon).", "rev-vdW-DF2 single point, with a search for lower electronic states, 2 runs (156 to 168 atoms): 83 to 104 s each on 16 vCPUs (AMD EPYC).", "optB88-vdW single point, with a search for lower electronic states, 2 runs (156 to 168 atoms): 134 to 457 s each on 16 vCPUs (Intel Xeon).", "HSE06-D3(BJ) single point, with a search for lower electronic states, 2 runs (156 to 168 atoms): 26 to 29 s each on one H100.", "rev-vdW-DF2 single point of a molecule in the DFT code, with a search for lower electronic states, 4 runs (2 to 14 atoms): 15 to 35 s each on 8 vCPUs (AMD EPYC).", "optB88-vdW single point of a molecule in the DFT code, with a search for lower electronic states, 4 runs (2 to 14 atoms): 11 to 36 s each on 8 vCPUs (AMD EPYC).", "HSE06-D3(BJ) single point of a molecule in the DFT code, with a search for lower electronic states (6 atoms): 16 s on one H200.", "HSE06-D3(BJ) single point of a molecule in the DFT code, with a search for lower electronic states, 3 runs (2 to 14 atoms): 14 to 36 s each on 8 vCPUs (AMD EPYC).", "rev-vdW-DF2 single points on 5 structures in the DFT code, with a search for lower electronic states (174 atoms): 829 s on 16 vCPUs (AMD EPYC).", "optB88-vdW single points on 5 structures in the DFT code, with a search for lower electronic states (174 atoms): 2,965 s on 16 vCPUs (Intel Xeon).", "HSE06-D3(BJ) single points on 5 structures in the DFT code, with a search for lower electronic states (174 atoms): 8,430 s on 16 vCPUs (AMD EPYC).", "rev-vdW-DF2 single points on 8 structures in the DFT code, with a search for lower electronic states (162 atoms): 4,106 s on 16 vCPUs (Intel Xeon).", "optB88-vdW single points on 8 structures in the DFT code, with a search for lower electronic states (162 atoms): 3,125 s on 16 vCPUs (Intel Xeon).", "HSE06-D3(BJ) single points on 8 structures in the DFT code, with a search for lower electronic states (162 atoms): 7,474 s on 16 vCPUs (AMD EPYC)."]}